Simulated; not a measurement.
{"formula": "BiInO3", "space_group": "Pna2_1", "property": "core-level binding energy in X-ray photoemission", "of": {"line": "In 3d5/2"}, "method": {"name": "HSE06 without the valence electrons' spin–orbit coupling, with a core electron taken out of one atom in a supercell of 80 atoms, and the valence electrons relaxed (ΔSCF)", "program": "dft", "known_error": "In our tests without moments, this calculation in HSE06 put 15 measured lines of elements past Ti too low by 0.4 to 2.8 eV, so only differences between one element's crystals should be set against measurements."}, "notes": ["The hole leaves the supercell charged. The DFT code adds 0.37 eV for its periodic images, with the electrons' permittivity of 5.2 to 5.6 that it gives in r²SCAN.", "Counted from the valence band's top, an energy tells as much of that top as of the atom's charge, and a spectrum that is counted from the Fermi level would lie higher.", "The energies are the calculation's own, with no measured line to set their scale. In the supercell, the DFT code's search for a lower state of the electrons was off. Satellites, vibrations and surfaces are left out.", "The remaining notes are on the crystal's structure and ground state.", "With spin–orbit coupling a gap in r²SCAN is usually too narrow, so it needn't be nearer the real one than the gap without."], "structure": {"cell": {"a": 5.964, "b": 5.624, "c": 8.437}, "sites": [["Bi", "4a", 0.062, 0.0049, 0], ["In", "4a", 0.0023, 0.5024, 0.2208], ["O", "4a", 0.0457, 0.6109, 0.4619], ["O", "4a", 0.1671, 0.163, 0.2253], ["O", "4a", 0.2046, 0.1971, 0.6427]], "relaxed_in": "r²SCAN", "starting_structure": "a calculated one from the Materials Project"}, "values": {"binding_energy_from_the_valence_band_top_eV": 439.85, "counted_from": "the valence band's top"}, "ground_state": {"method": "r²SCAN", "program": "dft", "energy_above_hull_meV_per_atom": 29, "magnetic_order": "none"}, "notes_on_the_results": {"notes": ["The same calculation in plain r²SCAN gives 442.71 eV. Part of that difference is the core's own, and alike in all of the element's crystals.", "The remaining notes are on the crystal's structure and ground state.", "Without spin–orbit coupling, a wide gap in r²SCAN of an oxide of Bi is typically within about 10% of the measured edge of absorption."]}, "run_times": {"this_property": ["HSE06 single point (20 atoms, 16 k-points): 99 s on 16 vCPUs (Intel Xeon).", "r²SCAN DFPT permittivity and Born charges with their ground state (20 atoms, 36 k-points, 144-point k-mesh for the field's response in a reduced basis): 2.3 min on 16 vCPUs (AMD EPYC).", "pydefect, image-charge correction: 2 s on 4 vCPUs (AMD EPYC).", "HSE06 ΔSCF core-level binding energy from a ground state and a spin-polarised core-hole run (80 atoms, 4 k-points): 26 min on 32 vCPUs (AMD EPYC).", "r²SCAN single point (20 atoms, 16 k-points): 5 s on 4 vCPUs (AMD EPYC).", "r²SCAN ΔSCF core-level binding energy from a ground state and a spin-polarised core-hole run (80 atoms, 4 k-points): 49 s on 16 vCPUs (AMD EPYC).", "Together these used 15 vCPU-hours."]}}